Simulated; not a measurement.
{"formula": "Ba6Y2Al4O15", "space_group": "P2/c", "property": "band gap", "method": {"name": "HSE06, without phonons or spin–orbit coupling, but for the values that name the coupling", "program": "dft", "known_error": "In our tests on crystals other than halides to which it gave 4 to 6 eV, HSE06 missed 14 measured band gaps by 0.4 eV on average, nearly always too narrow, and 28 edges of absorption by as much, either way."}, "notes": ["Coordinates of k are in the reciprocal axes of the conventional cell."], "structure": {"cell": {"a": 7.841, "b": 5.906, "c": 18.361, "beta": 91.6}, "sites": [["Ba", "2e", 0, 0.2281, 0.25], ["Ba", "2f", 0.5, 0.1796, 0.25], ["Ba", "4g", 0.0295, 0.2482, 0.5902], ["Ba", "4g", 0.4983, 0.2551, 0.5822], ["Y", "4g", 0.2469, 0.2491, 0.4107], ["Al", "4g", 0.2215, 0.2668, 0.7679], ["Al", "4g", 0.2471, 0.2475, 0.0562], ["O", "2e", 0, 0.7107, 0.25], ["O", "4g", 0.0567, 0.262, 0.1068], ["O", "4g", 0.2344, -0.0014, 0.0019], ["O", "4g", 0.2356, 0.4832, 0.9953], ["O", "4g", 0.2452, 0.0454, 0.833], ["O", "4g", 0.2711, 0.4764, 0.312], ["O", "4g", 0.3098, 0.1811, 0.6872], ["O", "4g", 0.4602, 0.2531, 0.092]], "relaxed_in": "r²SCAN", "starting_structure": "a calculated one from the Materials Project"}, "values": {"band_gap_eV": 5.55, "gap_type": "direct", "valence_top_at": "Γ", "conduction_bottom_at": "Γ", "least_direct_gap_eV": 5.55, "band_gap_with_spin_orbit_eV": 5.56}, "ground_state": {"method": "r²SCAN", "program": "dft", "energy_above_hull_meV_per_atom": 0, "band_gap_eV": 4.58, "magnetic_order": "none"}, "notes_on_the_results": {"notes": ["The valence bands are as high at a point near k = (0, 0.17, 0), to within 0.01 eV.", "The gap with spin–orbit coupling is HSE06's, plus the 0.01 eV that the coupling adds to the gap in r²SCAN on this structure."]}, "run_times": {"this_property": ["HSE06 single point with band energies (54 atoms, 8 k-points, bands at 5 k-points): 88 s on 32 vCPUs (Intel Xeon).", "r²SCAN+SOC single point with band energies (54 atoms, 12 k-points, with a search for the band edges over many further k-points): 64 s on 16 vCPUs (Intel Xeon).", "Together these used 64 vCPU-minutes.", "Of these, the runs added for a study of the band edges with spin–orbit coupling (methods run: r²SCAN+SOC) used 17 vCPU-minutes.", "A calculation may also rest on runs that weren't added for it."]}}